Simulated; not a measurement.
{"formula": "La5Ru3Al2", "space_group": "I2_13", "property": "dilute substitutional solute", "of": {"solute": "Sn"}, "method": {"name": "r²SCAN supercell, relaxed in a fixed cell and corrected for its strain", "program": "dft", "known_error": "In pure non-magnetic metals, plain r²SCAN missed 22 measured heats of solution by 0.13 eV on average and up to 0.5, 32 changes of volume by 0.6 Å³ and up to 3.8, with transition metals' the worst, and 18 bindings with a vacancy by 0.07 eV and up to 0.2, and all three heats at saturation were 0.3 to 0.7 eV too high; no compound was checked."}, "notes": ["One atom of Sn took the place of one of Al or La or Ru in a supercell of 60 atoms that repeats every 10.0 Å, and the atoms were relaxed in the fixed cell. Each of four unlike sites was calculated.", "An element's sites are numbered in the order in which the structure lists them."], "structure": {"cell": {"a": 9.952}, "sites": [["La", "8a", 0.1049, 0.1049, 0.1049], ["La", "12b", 0.4405, 0, 0.25], ["Ru", "12b", 0.8655, 0, 0.25], ["Al", "8a", 0.2924, 0.2924, 0.2924]], "relaxed_in": "r²SCAN", "starting_structure": "a calculated one from the Materials Project"}, "values": {"replaces": "Al", "heat_of_solution_from_its_element_eV": -1.5, "chemical_potential_of_the_replaced_atom_for_that_heat_from_its_element_eV": -1.09, "heat_of_solution_at_saturation_eV": 0.41, "change_of_volume_Å3_per_solute_atom": 7.0}, "ground_state": {"method": "r²SCAN", "program": "dft", "energy_above_hull_meV_per_atom": 0, "magnetic_order": "none"}, "notes_on_the_results": {"notes": ["Its heat of solution on Al is −1.50 eV, counted from grey Sn (space group Fd-3m), so dissolving it gives off heat. That is for the growth of the host that favours the solute most, with a chemical potential, counted from the element at 0 K, of −1.09 eV for Al, in equilibrium with solid La₂Ru from OQMD and solid RuAl from the Materials Project. The heat would be −0.94 eV on La1, −0.80 eV on Ru and 0.27 eV on La2, in the growth that favours each. So those differences needn't be site preferences. The Sn prefers the site of Al to that of La1 by 0.55 eV where the host is grown poorest in Al or La, and the site of Al to that of Ru by 0.45 eV where it is poorest in Ru. At saturation the heat on Al is 0.41 eV, with chemical potentials, counted from the elements at 0 K, of −1.90 eV for Sn and −1.09 eV for Al, in equilibrium with solid La₂Ru from OQMD, solid RuAl from the Materials Project and solid La₅RuSn₂ from Alexandria. That heat depends on how stable solid La₂Ru and solid La₅RuSn₂ really are, for which only a predicted structure was used. The higher the heat at saturation, the less dissolves. r²SCAN puts grey tin about 0.1 eV too low beside the metal, which raises a heat that is counted from it.", "With the Sn on Al, relaxing moves the nearest atoms: 3 Ru by 0.15 Å outwards. The Sn ends 0.03 Å off the site, and as nearest neighbours has 3 Ru at 2.78 Å and 1 La at 3.32 Å. By the cell's stress and the host's bulk modulus, each atom of Sn would swell the crystal by 7.0 Å³, or 28% of a mean atom's volume. This state has no moments, and no run started with one on the solute.", "On La1 the Sn would change the volume by −9.9 Å³, and has 3 Ru at 2.86 Å, 1 Al at 3.11 Å and 3 La at 3.42 to 3.45 Å. On Ru it would change the volume by +21.8 Å³, and has 2 Al at 2.89 Å and 6 La at 3.13 to 3.33 Å. On La2 it would change the volume by −13.0 Å³, and has 4 Ru at 2.87 to 3.30 Å and 4 Al at 3.22 to 3.40 Å.", "No site between the atoms was calculated. Each cell was relaxed again after the Sn had been pushed 0.3 Å off its place, so that no symmetry could hold it. That gained no more than 0.02 eV. A lower form may still have been missed. Zero-point motion and the entropy of vibrations are left out."]}, "run_times": {"this_property": ["Choice of a supercell: 2 s on 16 vCPUs (AMD EPYC).", "r²SCAN single point, 10 runs: from 2.1 min (20 atoms, 360 k-points) to 11 min (60 atoms, 15 k-points, spin-polarised) on 16 vCPUs (AMD EPYC), summing to 56 min.", "r²SCAN single point (60 atoms, 120 k-points, spin-polarised): 23 min on 32 vCPUs (Intel Xeon).", "r²SCAN relaxation in a fixed cell, 13 runs (60 atoms, 15 k-points): from 77 s (6 steps) to 19 min (spin-polarised, 5 steps) on 16 vCPUs, summing to 54 min.", "Together these used 42 vCPU-hours.", "Its runs, timed or not, include those on the perfect crystal, but not any shared ones behind its elements' energies and its competing phases."]}}